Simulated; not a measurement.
{"formula": "As2Te3", "space_group": "C2/m", "property": "the elastic constants, and the bulk, shear and Young's moduli", "method": {"name": "small strains, starting from the crystal as relaxed in MS2", "program": "VASP 6.6.1", "run_in": "MS2", "as_run": ["VASP strained the relaxed crystal, in MS2."], "by_quantity": ["bulk modulus: MS2, Hill's mean"], "in_general": "The cell is strained slightly along each independent direction, its atoms are relaxed, and the elastic constants are read from the stresses, in the ground state's own method and magnetic order. The moduli are Hill's means for a dense polycrystal at 0 K. They say how a perfect crystal gives at first, and nothing of when it yields or breaks. Our DFT code, VASP or ABINIT gives the forces and stresses, and our own scripts fit the constants to them. Outside our DFT code they also relax the atoms, and they correct VASP's stress for its cutoff.", "caveats": ["The moduli of chains, molecules or separate atoms can depend strongly on how dispersion forces are treated. In our tests on seven such crystals, rVV10 multiplied r²SCAN's bulk modulus by 1.0 to 2.1, most in a noble gas and least in those with hydrogen bonds."]}, "notes": ["VASP strained the relaxed crystal, in MS2.", "The moduli of chains, molecules or separate atoms can depend strongly on how dispersion forces are treated. In our tests on seven such crystals, rVV10 multiplied r²SCAN's bulk modulus by 1.0 to 2.1, most in a noble gas and least in those with hydrogen bonds."], "caution": "Some of these results are doubtful; see the notes after them.", "values": {"bulk_modulus_in_GPa": 23, "shear_modulus_in_GPa": 19, "Young's_modulus_in_GPa": 45}, "structure": {"cell": {"a": 14.425, "b": 4.005, "c": 9.765, "beta": 95.36}, "sites": [["As", "4i", 0.116, 0, 0.443], ["As", "4i", 0.2971, 0, 0.8584], ["Te", "4i", 0.1269, 0, 0.9639], ["Te", "4i", 0.2785, 0, 0.3392], ["Te", "4i", 0.467, 0, 0.7146]], "relaxed_in": "MS2", "starting_structure": "a measured one from the Crystallography Open Database"}, "notes_on_the_results": {"notes": ["Elastic constants in GPa (atoms relaxed under strains of about 1%, x along a and y in the plane of a and b): C₁₁ = 30.5, C₁₂ = 7.4, C₁₃ = 5.4, C₂₂ = 90.6, C₂₃ = 27.1, C₃₃ = 43.1, C₄₄ = 41.4, C₅₅ = 16.4, C₆₆ = 14.3, C₁₅ = −6.4, C₂₅ = 9.0, C₃₅ = −1.1, C₄₆ = 8.6.", "A polycrystal, by Hill's mean: bulk modulus 23.2 GPa, shear modulus 19.4 GPa, Young's modulus 45.5 GPa, Poisson's ratio 0.17. The crystal is so anisotropic that the mean is only a rough guide, since Reuss's and Voigt's bounds put the bulk modulus between 19.3 and 27.1 GPa and the shear modulus between 16.1 and 22.7 GPa."]}, "run_times": {"this_calculation": ["The learned potential PET-OMat, finite-difference Hessian to precondition DFT's relaxation, 9 runs (10 atoms): 9 to 13 s each on 4 vCPUs (AMD EPYC), summing to 1.8 min.", "VASP, MS2 relaxation in a fixed cell for the elastic constants, 5 runs (10 atoms, 200 k-points): from 8.8 min (5 steps) to 22 min (6 steps) on 16 vCPUs (AMD EPYC), summing to 77 min.", "VASP, MS2 relaxation in a fixed cell for the elastic constants, 4 runs (10 atoms, 200 k-points): from 7.1 min (5 steps) to 11 min (6 steps) on 32 vCPUs, summing to 34 min.", "VASP, MS2 single point for the elastic constants (10 atoms, 200 k-points): 2.3 min on 16 vCPUs (AMD EPYC).", "Together these used 39 vCPU-hours."]}}